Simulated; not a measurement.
{"formula": "LaMg5", "space_group": "P6/mmm", "property": "electric field gradients and quadrupole couplings", "method": {"name": "r²SCAN", "program": "dft", "known_error": "In our tests on 74 crystals, 83 quadrupole couplings of various elements lay typically 10% from the measured ones, and within 25% four times in five, though small ones can be far off."}, "notes": ["The gradients are for atoms at rest. Vzz is the tensor's principal value of largest size. A coupling is the size of eQVzz/h, for the isotope's tabulated quadrupole moment Q (Stone, IAEA, INDC(NDS)-0833, 2021). A site's number counts its element's sites in the structure's order."], "caution": "Some of these results are doubtful; see the notes after them.", "structure": {"cell": {"a": 6.057, "c": 4.962}, "sites": [["La", "1a", 0, 0, 0], ["Mg", "2c", "1/3", "2/3", 0], ["Mg", "3g", 0.5, 0, 0.5]], "relaxed_in": "r²SCAN", "starting_structure": "a calculated one from the Alexandria database"}, "values": {"sites": {"La": {"Vzz_1e21_V_per_m2": -1.83, "asymmetry": 0.0, "Vzz_axis": "along c", "isotope": "139La", "quadrupole_coupling_size_MHz": 9.14, "highest_NQR_line_MHz": 1.96}, "Mg1": {"Vzz_1e21_V_per_m2": -0.6, "asymmetry": 0.0, "isotope": "25Mg", "quadrupole_coupling_size_MHz": 2.87, "highest_NQR_line_MHz": 0.861}, "Mg2": {"Vzz_1e21_V_per_m2": 0.29, "asymmetry": 0.72, "isotope": "25Mg", "quadrupole_coupling_size_MHz": 1.37, "highest_NQR_line_MHz": 0.381}}}, "ground_state": {"method": "r²SCAN", "program": "dft", "energy_above_hull_meV_per_atom": 35, "magnetic_order": "none"}, "notes_on_the_results": {"notes": ["At Mg1 and Mg2, a coarser mesh of k-points may change the gradient by up to a quarter, or by 0.04 × 10²¹ V/m² where it is small."]}, "run_times": {"this_property": ["r²SCAN single point with electric field gradients (6 atoms, 3,332 k-points): 6 s on 16 vCPUs (AMD EPYC).", "r²SCAN single point with electric field gradients (6 atoms, 1,573 k-points): 11 s on 4 vCPUs (AMD EPYC).", "Together these used 2.3 vCPU-minutes."]}}